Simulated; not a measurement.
{"formula": "DyYS2Br2", "space_group": "Pmm2", "property": "effective masses", "method": {"name": "r²SCAN+rVV10 without spin–orbit coupling or phonons, as the bare bands' conductivity masses, averaged over each edge's carriers at 300 K", "program": "Our DFT code and BoltzTraP2 26.3.1", "known_error": "We have no test with 4f electrons in the core, and in our tests against HSE06 with spin–orbit coupling, r²SCAN's mean masses were 8% off for the electrons of 12 semiconductors and 13% off for the holes of nine, which were mostly too light."}, "notes": ["The layers lie in the ab plane.", "A carrier's mass is the harmonic mean over directions.", "The distance to the next band is the least at one k-point, among the states within 0.1 eV of the edge.", "Real 4f levels, which are left out, can lie within the gap, and then take the place of a band edge.", "The remaining notes are on the crystal's structure and ground state.", "Dy is calculated as trivalent, with its 4f electrons held in the core, so their moment and levels are left out. Its PAW file is pslibrary's, regenerated with an added f projector that was set by agreement with VASP.", "The gap in r²SCAN+rVV10 is usually too narrow, but the 4f levels that are left out, above all Pr's and Tb's, can really lie inside a wide gap, and make the real one narrower still."], "caution": "The crystal's structure or ground state is in some doubt; see the notes after the results.", "values": {"electron_mass_mₑ": 0.82, "electron_masses_by_direction_mₑ": {"along a": 0.49, "along c": 0.92, "along b": 1.9}, "electron_mass_within_layers_mₑ": 0.78, "electron_density_of_states_mass_mₑ": 1.0, "effective_density_of_conduction_states_at_300_K_per_cm3": 2.5e+19, "conduction_bottom_at": "Γ", "distance_to_the_next_conduction_band_eV": 0.15, "hole_mass_mₑ": 0.58, "hole_masses_by_direction_mₑ": {"along b": 0.24, "along a": 1.0, "along c": 18}, "hole_mass_within_layers_mₑ": 0.39, "hole_density_of_states_mass_mₑ": 1.3, "effective_density_of_valence_states_at_300_K_per_cm3": 3.6e+19, "valence_top_at": "Γ", "distance_to_the_next_valence_band_eV": 0.03}, "structure": {"cell": {"a": 4.055, "b": 5.356, "c": 8.002}, "sites": [["Dy", "1a", 0, 0, 0], ["Y", "1d", 0.5, 0.5, 0.2831], ["S", "1b", 0, 0.5, 0.0528], ["S", "1c", 0.5, 0, 0.2295], ["Br", "1b", 0, 0.5, 0.5256], ["Br", "1c", 0.5, 0, 0.7582]], "relaxed_in": "r²SCAN+rVV10", "starting_structure": "a calculated one from the Open Quantum Materials Database"}, "ground_state": {"method": "r²SCAN+rVV10", "program": "our DFT code", "energy_above_hull_meV_per_atom": 2, "magnetic_order_without_4f_moments": "none"}, "notes_on_the_results": {"notes": ["The remaining notes are on the crystal's structure and ground state.", "The crystal's relaxation moved far from the starting structure."]}, "run_times": {"this_property": ["Our DFT code, r²SCAN+rVV10 single point with band energies (6 atoms, 48 k-points, bands at 64 k-points): 15 s on 4 vCPUs (Intel Xeon).", "Our DFT code, r²SCAN+rVV10 single point with band energies, 5 runs (6 atoms, 48 k-points): from 8 s (bands at 281 k-points) to 17 s (bands at 320 k-points) on 16 vCPUs (Intel Xeon), summing to 54 s.", "BoltzTraP2, band interpolation and Boltzmann transport (6 atoms, 5 bands, 815 irreducible k-points): 35 s on 4 vCPUs (AMD EPYC).", "Together these used 18 vCPU-minutes."]}}